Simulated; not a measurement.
{"formula": "Sn4SeS5", "space_group": "C2/m", "property": "phonon spectrum", "method": {"name": "harmonic phonons by finite displacements in r²SCAN+rVV10", "program": "The DFT code for the forces and phonopy 4.13 for the interpolation, with our own scripts for the force constants and sums", "known_error": "In our tests on crystals that r²SCAN makes metals without moments, the entropy at 298 K was typically 2% from the measured one and at worst 13% too low (13 crystals), the highest optical frequency at Γ, without any longitudinal shift, typically 4% and at worst 14% (14), and the zone's boundary wasn't tested."}, "notes": ["The force constants are from frozen waves at 6 distinct wavevectors, on a superlattice that is at least 7 Å across. The softest waves were calculated again with more k-points.", "The electrons are smeared by 0.15 eV, which weakens any anomaly that comes from the Fermi surface.", "The sums over the modes are given whether or not the crystal survives to each temperature, and leave out anharmonicity, thermal expansion and the electrons' part.", "The k-points can move a metal's low modes far: in our tests a denser mesh raised one by half in one metal, and made a large imaginary one real in another.", "An instability that the Fermi surface causes between the calculated wavevectors could be missed, as could a weak one to a uniform strain.", "The Debye temperature is that of a Debye spectrum with the same mean frequency, and can lie far from the usual one, which rests on the sound waves.", "The dispersion's lines are in the reciprocal axes of the conventional cell, and run from Γ up to the wave that doubles the primitive cell. A point with * is interpolated, which is least sure for the lowest branches, and can make a real mode imaginary. On a superlattice under 10 Å across, a low mode with * can be off by half or more, as one was in our test of HfVGe.", "Wavevectors q are in the reciprocal axes of the conventional cell.", "The values leave out spin–orbit coupling."], "caution": "Some of these results are doubtful; see the notes after them.", "structure": {"cell": {"a": 16.766, "b": 3.754, "c": 8.344, "beta": 101.52}, "sites": [["Sn", "4i", 0.1722, 0, 0.0886], ["Sn", "4i", 0.4932, 0, 0.7251], ["Se", "2a", 0, 0, 0], ["S", "2c", 0, 0, 0.5], ["S", "4i", 0.3272, 0, 0.1384], ["S", "4i", 0.3336, 0, 0.701]], "relaxed_in": "r²SCAN+rVV10", "starting_structure": "a calculated one from the Alexandria database"}, "values": {"has_imaginary_modes": null, "highest_frequency_cm-1": 292, "optical_frequencies_at_gamma_cm-1": [45, 50, 61, 66, 73, 77, 89, 96, 97, 111, 136, 146, 157, 170, 175, 185, 190, 195, 201, 207, 208, 241, 243, 260, 271, 280, 287], "frequencies_at_zone_boundary_cm-1": {"q = (0, 0, 1/2)": [10, 28, 31, 52, 56, 73, 76, 79, 81, 84, 93, 114, 126, 145, 147, 151, 157, 175, 185, 191, 196, 206, 208, 210, 241, 244, 259, 269, 286, 287], "q = (1, 0, 1/2)": [22, 39, 52, 60, 64, 67, 68, 76, 81, 90, 103, 104, 125, 126, 145, 151, 157, 174, 183, 201, 207, 208, 209, 210, 232, 251, 267, 268, 287, 292], "q = (1, 0, 0)": [25, 31, 34, 41, 60, 61, 63, 77, 80, 89, 95, 96, 112, 121, 147, 157, 163, 172, 183, 198, 203, 208, 208, 209, 229, 251, 265, 271, 286, 287], "q = (1/2, 1/2, 1/2)": [56, 61, 67, 71, 79, 81, 83, 86, 95, 113, 123, 133, 139, 141, 148, 159, 160, 169, 196, 209, 211, 212, 216, 218, 229, 236, 259, 261, 270, 271], "q = (1/2, 1/2, 0)": [56, 60, 64, 65, 74, 77, 77, 94, 95, 103, 116, 135, 138, 141, 147, 159, 167, 168, 211, 211, 216, 216, 221, 228, 234, 235, 260, 262, 269, 271]}, "dispersion_cm-1": {"(ζ, 0, 0)": {"ζ = 0": [0, 0, 0, 45, 50, 61, 66, 73, 77, 89, 96, 97, 111, 136, 146, 157, 170, 175, 185, 190, 195, 201, 207, 208, 241, 243, 260, 271, 280, 287], "ζ = 1/2*": [10, 20, 39, 44, 46, 63, 65, 74, 78, 89, 96, 96, 111, 129, 147, 157, 166, 173, 184, 196, 199, 202, 207, 208, 237, 244, 265, 270, 282, 287], "ζ = 1": [25, 31, 34, 41, 60, 61, 63, 77, 80, 89, 95, 96, 112, 121, 147, 157, 163, 172, 183, 198, 203, 208, 208, 209, 229, 251, 265, 271, 286, 287]}, "(0, ζ, 0)": {"ζ = 0": [0, 0, 0, 45, 50, 61, 66, 73, 77, 89, 96, 97, 111, 136, 146, 157, 170, 175, 185, 190, 195, 201, 207, 208, 241, 243, 260, 271, 280, 287], "ζ = 1/2*": [58, 59, 60, 69, 75, 77, 77, 91, 97, 104, 117, 134, 139, 140, 150, 158, 163, 174, 210, 212, 215, 217, 221, 226, 234, 235, 260, 262, 268, 272], "ζ = 1": [25, 31, 34, 41, 60, 61, 63, 77, 80, 89, 95, 96, 112, 121, 147, 157, 163, 172, 183, 198, 203, 208, 208, 209, 229, 251, 265, 271, 286, 287]}, "(0, 0, ζ)": {"ζ = 0": [0, 0, 0, 45, 50, 61, 66, 73, 77, 89, 96, 97, 111, 136, 146, 157, 170, 175, 185, 190, 195, 201, 207, 208, 241, 243, 260, 271, 280, 287], "ζ = 1/4*": [7, 21, 25, 51, 55, 62, 67, 76, 88, 90, 91, 105, 119, 138, 146, 154, 157, 181, 185, 190, 196, 205, 207, 209, 241, 244, 259, 269, 283, 287], "ζ = 1/2": [10, 28, 31, 52, 56, 73, 76, 79, 81, 84, 93, 114, 126, 145, 147, 151, 157, 175, 185, 191, 196, 206, 208, 210, 241, 244, 259, 269, 286, 287]}}, "density_of_states": {"bin_width_cm-1": 20, "percent_of_modes": [0, 2, 7, 12, 11, 6, 8, 8, 6, 5, 14, 6, 4, 9, 3]}, "mean_frequency_cm-1": 154, "mean_frequency_by_element_cm-1": {"Sn": 109, "Se": 125, "S": 197}, "debye_temperature_of_the_mean_frequency_K": 296, "widest_gap_cm-1": 7, "branch_groups": [{"branches": 26, "range_cm-1": [0, 251], "kinetic_energy_percent": {"S": 45, "Sn": 44, "Se": 12}}, {"branches": 4, "range_cm-1": [258, 292], "kinetic_energy_percent": {"S": 84, "Sn": 16}}], "zero_point_energy_meV_per_atom": 28.7, "vibrational_free_energy_meV_per_atom": {"50 K": 28, "100 K": 23, "200 K": 1, "298 K": -32, "600 K": -175, "1000 K": -425}, "vibrational_entropy_J_per_K_mol_atoms": {"50 K": 5.0, "100 K": 13.7, "200 K": 27.4, "298 K": 36.6, "600 K": 53.5, "1000 K": 66.1}, "isochoric_heat_capacity_J_per_K_mol_atoms": {"50 K": 8.6, "100 K": 16.6, "200 K": 22.1, "298 K": 23.6, "600 K": 24.6, "1000 K": 24.8}, "isochoric_specific_heat_at_298_K_J_per_g_K": 0.331, "mean_on_site_force_constant_N_per_m": {"Sn": 107, "Se": 78, "S": 81}, "rms_displacement_along_one_axis_at_298_K_Å": null, "rms_displacement_along_one_axis_at_0_K_Å": null, "rms_displacement_by_axis_at_298_K_Å": null}, "ground_state": {"method": "r²SCAN+rVV10", "program": "dft", "energy_above_hull_meV_per_atom": 104, "magnetic_order": "none"}, "notes_on_the_results": {"notes": ["The zone's boundary is listed only where a wave doubles the cell. The softest mode there has 67% of its kinetic energy on Sn, 22% on S and 12% on Se.", "A mode at Γ or on the zone's boundary is too soft, beside the calculation's noise, to be sure of its frequency or that it's real, so the displacements are unsettled and may be far off, and the sums at 50 to 200 K are less sure than the rest."]}, "run_times": {"this_property": ["r²SCAN+rVV10 single point, 123 runs: from 9 s (10 atoms, 256 k-points) to 2.5 min (20 atoms, 320 k-points) on 16 vCPUs, summing to 1.8 h.", "phonopy, phonon spectrum and thermal properties from given force constants (10 atoms): 3 s on 4 vCPUs (AMD EPYC).", "phonopy, phonon density of states from given force constants (10 atoms): 2 s on 4 vCPUs (AMD EPYC).", "phonopy, phonon dispersion from given force constants (10 atoms): 2 s on 4 vCPUs (AMD EPYC).", "Together these used 28 vCPU-hours."]}}